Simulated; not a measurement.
{"formula": "KAg2CrCl6", "space_group": "R3", "property": "orbital make-up of the electronic states", "method": {"name": "r²SCAN+U+rVV10 (U = 1 eV on Cr), with Löwdin's projections of the states", "program": "our DFT code", "known_error": "In our tests on eleven compounds of Cr to Ni, VASP's U, which acts on other orbitals than our DFT code's, gave the d states 1 to 9 points more of the valence edge, in one made the lowest empty state another band's, and moved the d states' centre up by up to 0.4 eV and the anion's p down by up to 0.6 in the five where those were compared, while another choice of orbitals often changes a share by 10 to 60% of itself."}, "notes": ["Our DFT code projects the states on free atoms' orbitals, made orthogonal by Löwdin's method, and our own script averages over energy, so counts and shares are approximate.", "A shell's centre is the mean energy of the middle 80% of its filled states, over all its element's atoms, and its marks are the means around their 10% and 90% points. Its count includes its share of the bonds, so a formally empty shell has one too.", "Energies are from the valence-band top, and states are counted down to −12 eV, or −17 for K 3p, Cr 3d and Cl 3p. A shell may have gaps between its marks, so its centre is a mean and needn't be a level. Weight in a distant band can pull a mark far out, and the centre too.", "The U lowers the filled states of the shell that it acts on and raises the empty ones, so these figures depend on its size.", "The shares of the highest filled and the lowest empty state are means over any states that are degenerate with them. Those within 0.3 eV can differ, since a flatter band nearby can outweigh that state.", "The rest of the states lies in shells that aren't named, such as most elements' outer s, or in no orbital, as between the atoms. Most metals' empty p shells aren't projected on, so their neighbours' counts and shares take in part of that weight.", "The remaining notes are on the crystal's structure and ground state.", "In our tests on five chlorides and bromides, the gap in r²SCAN with a U was up to 1.5 eV too narrow.", "r²SCAN+U+rVV10 can choose the wrong magnetic order, or give one to a crystal that really has none."], "caution": "The crystal's structure or ground state is in some doubt; see the notes after the results.", "values": {"filled_shells": {"K 3p": {"electrons_per_atom": 6.0, "centre_eV": -12.44, "lower_mark_eV": -12.5, "upper_mark_eV": -12.4}, "Ag 4d": {"electrons_per_atom": 9.9, "centre_eV": -1.86, "lower_mark_eV": -3.5, "upper_mark_eV": -0.5}, "Cr 3d": {"electrons_per_atom": 4.4, "centre_eV": -2.99, "lower_mark_eV": -5.5, "upper_mark_eV": -1.3}, "Cl 3p": {"electrons_per_atom": 5.5, "centre_eV": -2.89, "lower_mark_eV": -4.5, "upper_mark_eV": -0.9}}, "shares_within_0.3_eV_of_the_valence_band_top_percent": {"Cl 3p": 49, "Ag 4d": 48, "Cr 3d": 1, "the rest": 1}, "shares_within_0.3_eV_of_the_conduction_band_bottom_percent": {"Cr 3d": 60, "Cl 3p": 32, "Ag 4d": 1, "the rest": 7}, "shares_of_the_highest_filled_state_percent": {"Cl 3p": 51, "Ag 4d": 47, "Cr 3d": 1, "the rest": 1}, "shares_of_the_lowest_empty_state_percent": {"Cr 3d": 61, "Cl 3p": 29, "Ag 4d": 1, "the rest": 9}, "other_spins_edge_below_the_valence_band_top_eV": 0.03, "other_spins_edge_above_the_conduction_band_bottom_eV": 1.21, "top_and_bottom_have_opposite_spins": false}, "structure": {"cell": {"a": 6.777, "c": 18.242}, "sites": [["K", "3a", 0, 0, 0], ["Ag", "3a", 0, 0, 0.1889], ["Ag", "3a", 0, 0, 0.7135], ["Cr", "3a", 0, 0, 0.5146], ["Cl", "9b", 0.0031, 0.2924, 0.4411], ["Cl", "9b", 0.0746, 0.7004, 0.259]], "relaxed_in": "r²SCAN+U+rVV10 (U = 1 eV on Cr)", "starting_structure": "a calculated one from the Alexandria database"}, "ground_state": {"method": "r²SCAN+U+rVV10", "program": "our DFT code", "energy_above_hull_meV_per_atom": 51, "magnetic_order": "ferromagnetic", "kind_of_order_is_decided_in_this_method": false}, "notes_on_the_results": {"notes": ["The highest energy at which K 3p holds most of the states is −12.39 eV, and the next band begins 7.25 eV above that.", "The remaining notes are on the crystal's structure and ground state.", "Started from a learned potential's guess instead, DFT relaxes the crystal into another form, with space group R-3 and 26.15 Å³ per atom, which is 9 meV per atom lower, and which the energy above the hull doesn't count.", "The magnetic order is undecided, since the lowest states are too close to rank with confidence."]}, "run_times": {"this_property": ["Our DFT code, r²SCAN+U+rVV10 single point with density of states (10 atoms, 5×5×5 k-mesh, 10×10×10 k-mesh for the density of states, spin-polarised): 64 s on 16 vCPUs (Intel Xeon)."]}}